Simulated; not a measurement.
{"formula": "BiCuOSe", "space_group": "P4/nmm", "property": "sound speeds, the Debye temperature, and rough estimates of the thermal conductivity", "method": {"name": "Christoffel's equation for sound, starting from the crystal as relaxed in PBE", "program": "dft", "run_in": "PBE", "by_quantity": ["Debye temperature, longitudinal speed of sound, transverse speed of sound: PBE, from the elastic constants"], "in_general": "The elastic constants, from strained cells in the ground state's own method, give the speeds and the Debye temperature. Cahill's model gives the conductivity of a glass, and Slack's formula a rough one for the crystal, with no scattering calculated and the anharmonicity guessed from Poisson's ratio. In our test on 51 measured crystals, with r²SCAN's elastic constants, Slack's was typically off by a factor of 2.6, either way. The ground state's own program gives the stresses. Our own scripts fit the elastic constants to them, and apply the published formulas."}, "values": {"longitudinal_sound_speed_of_a_polycrystal_in_km/s": 3.65, "shear_sound_speed_of_a_polycrystal_in_km/s": 1.85, "Debye_mean_of_the_sound_speeds_in_km/s": 2.06, "highest_sound_speed_in_any_direction_in_km/s": 3.98, "lowest_sound_speed_in_any_direction_in_km/s": 1.65, "acoustic_impedance_of_a_polycrystal_in_MRayl": 31.3, "Debye_temperature_from_the_elastic_constants_in_K": 235, "least_lattice_thermal_conductivity_at_300_K_by_Cahill's_model_in_W/(m_K)": 0.57, "lattice_thermal_conductivity_at_300_K_by_Slack's_formula_in_W/(m_K)": 2.1}, "structure": {"origin_choice": 2, "cell": {"a": 3.952, "c": 9.112}, "sites": [["Bi", "2c", 0.25, 0.25, 0.3606], ["Cu", "2a", 0.75, 0.25, 0], ["O", "2b", 0.75, 0.25, 0.5], ["Se", "2c", 0.25, 0.25, 0.8275]], "relaxed_in": "PBE", "starting_structure": "a calculated one from the Materials Project"}, "notes_on_the_results": {"notes": ["Sound, from the elastic constants by the DFT code's PBE: in a polycrystal 3.65 km/s lengthwise and 1.85 in shear, from a bulk modulus of 75.1 GPa, a shear modulus of 29.4 GPa and a density of 8.57 g/cm³. Its acoustic impedance is 31.3 MRayl.", "The three waves' speeds in km/s are 3.98, 2.13 and 1.65 along a; 3.25, 1.65 and 1.65 along c. Over all directions they range from 1.65 to 3.98.", "Debye temperature: 235 K, from a mean speed of 2.06 km/s, which is over the single crystal's directions and weights the slowest waves most.", "Cahill's model gives 0.57 W/(m K) at 300 K for the conductivity that its lattice would have as a glass, which is roughly the least that it could have.", "Slack's formula gives 2.1 W/(m K) at 300 K, for 8 atoms in the primitive cell and a Grüneisen parameter of 1.95, which is only guessed from Poisson's ratio, 0.33. No scattering of phonons was calculated."]}, "run_times": {"this_calculation": ["PBE relaxation in a fixed cell for the elastic constants, 4 runs (8 atoms, 2,312 k-points): from 31 s (4 steps) to 1.9 min (5 steps) on 16 vCPUs, summing to 4.7 min."]}}